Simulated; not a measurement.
{"formula": "C10H12La2O16", "space_group": "P2_1/c", "property": "Bader charges", "method": {"name": "r²SCAN+rVV10, with Bader's analysis of the density", "program": "our DFT code", "known_error": "In our tests on over 100 crystals, our DFT code's and VASP's mean charges of an element differed by 0.01 e in the median, and by about 0.3 e at most, in perchlorates, where our DFT code's match a calculation with all the electrons."}, "notes": ["Sites are numbered by element in the order of the structure's list, and are given only where an element's atoms differ by 0.05 e or more.", "A Bader charge is not an oxidation state: in a salt it's usually smaller, and in an alloy it also counts how the atoms share the space.", "Our own script averages the atoms' charges, and gives any maximum of the density on a bond between two like atoms of a non-metal or metalloid to those atoms.", "The remaining notes are on the crystal's structure and ground state.", "The gap in r²SCAN+rVV10 is typically 20 to 30% too narrow, by our tests."], "values": {"mean_charges_e": {"La": 2.34, "H": 0.27, "C": 1.23, "O": -1.27}, "charges_of_unlike_sites_e": {"H1": 0.06, "H2": 0.1, "H3": 0.08, "H4": 0.63, "H5": 0.11, "H6": 0.65, "C1": 0.45, "C2": 1.76, "C3": 1.76, "C4": 1.74, "C5": 0.46, "O1": -1.17, "O2": -1.28, "O3": -1.27, "O4": -1.27, "O5": -1.3, "O6": -1.27, "O7": -1.27, "O8": -1.3}, "mean_basin_volumes_Å3": {"La": 17.5, "H": 4.5, "C": 5.9, "O": 15.0}}, "structure": {"cell": {"a": 6.924, "b": 17.333, "c": 6.827, "beta": 104.97}, "sites": [["La", "4e", 0.2351, 0.0817, 0.4212], ["H", "4e", -0.0012, 0.1904, 0.8073], ["H", "4e", 0.0622, 0.6998, 0.4581], ["H", "4e", 0.2951, 0.7168, 0.0109], ["H", "4e", 0.3613, 0.0982, 0.9194], ["H", "4e", 0.332, 0.6794, 0.2581], ["H", "4e", 0.4795, 0.5499, 0.6558], ["C", "4e", 0.0237, 0.2258, 0.9455], ["C", "4e", 0.0963, 0.5221, 0.4962], ["C", "4e", 0.2449, 0.2232, 0.0528], ["C", "4e", 0.2342, 0.5966, 0.0219], ["C", "4e", 0.2334, 0.6772, 0.1048], ["O", "4e", 0.0328, 0.6964, 0.1002], ["O", "4e", 0.0703, 0.5649, 0.9361], ["O", "4e", 0.083, 0.5703, 0.3577], ["O", "4e", 0.2519, 0.506, 0.6318], ["O", "4e", 0.309, 0.1588, 0.1301], ["O", "4e", 0.3471, 0.2173, 0.555], ["O", "4e", 0.3862, 0.0731, 0.8007], ["O", "4e", 0.3986, 0.5628, 0.0399]], "relaxed_in": "r²SCAN+rVV10", "starting_structure": "a measured one from the Crystallography Open Database"}, "ground_state": {"method": "r²SCAN+rVV10", "program": "our DFT code", "energy_above_hull_meV_per_atom": 126, "magnetic_order": "none"}, "notes_on_the_results": {"notes": ["The basins leave out 2% of the cell, where the density is under 0.001 electrons per bohr³."]}, "run_times": {"this_property": ["Our DFT code, r²SCAN+rVV10 single point with Bader charges (80 atoms, 60 k-points): 60 s on 16 vCPUs (AMD EPYC)."]}}